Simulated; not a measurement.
{"formula": "CrB2", "space_group": "P6/mmm", "property": "the elastic constants, and the bulk, shear and Young's moduli", "method": {"name": "small strains, starting from the crystal as relaxed in rVV10", "program": "VASP 6.6.1", "run_in": "rVV10", "as_run": ["VASP strained the relaxed crystal, in rVV10."], "in_general": "The cell is strained slightly along each independent direction, its atoms are relaxed, and the elastic constants are read from the stresses, in the ground state's own method and magnetic order. The moduli are Hill's means for a dense polycrystal at 0 K. They say how a perfect crystal gives at first, and nothing of when it yields or breaks. Our DFT code, VASP or ABINIT gives the forces and stresses, and our own scripts fit the constants to them. Outside our DFT code they also relax the atoms, and they correct VASP's stress for its cutoff."}, "notes": ["VASP strained the relaxed crystal, in rVV10."], "values": {"bulk_modulus_in_GPa": 259, "shear_modulus_in_GPa": 187, "Young's_modulus_in_GPa": 453}, "structure": {"cell": {"a": 2.955, "c": 3.066}, "sites": [["Cr", "1a", 0, 0, 0], ["B", "2d", "1/3", "2/3", 0.5]], "relaxed_in": "rVV10", "starting_structure": "a measured one from the Crystallography Open Database"}, "notes_on_the_results": {"notes": ["Elastic constants in GPa (atoms relaxed under strains of about 2%, x along a and y in the plane of a and b, averaged over magnetic domains): C₁₁ = 601, C₁₂ = 139, C₁₃ = 113, C₃₃ = 431, C₄₄ = 151.", "A polycrystal, by Hill's mean: bulk modulus 259 GPa, shear modulus 187 GPa, Young's modulus 453 GPa, Poisson's ratio 0.21."]}, "run_times": {"this_calculation": ["The learned potential PET-OMat, finite-difference Hessian to precondition DFT's relaxation, 7 runs (6 atoms): 10 to 13 s each on 4 vCPUs (Intel Xeon), summing to 81 s.", "VASP, rVV10 relaxation in a fixed cell for the elastic constants, 7 runs (6 atoms, 6,578 k-points, spin-polarised): from 9.2 min (2 steps) to 40 min (3 steps) on 16 vCPUs, summing to 3.6 h.", "Together these used 57 vCPU-hours."]}}